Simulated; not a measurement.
{"formula": "Cs4Cd3F10", "space_group": "I4/mmm", "property": "effective masses", "method": {"name": "r²SCAN without spin–orbit coupling or phonons, as the bare bands' conductivity masses, averaged over each edge's carriers at 300 K", "program": "The DFT code and BoltzTraP2 26.3.1", "known_error": "In our tests against HSE06 with spin–orbit coupling, r²SCAN's mean masses were 8% off for the electrons of 12 semiconductors and 13% off for the holes of nine, which were mostly too light."}, "notes": ["A carrier's mass is the harmonic mean over directions.", "The distance to the next band is the least at one k-point, among the states within 0.1 eV of the edge.", "Values are capped at 50 mₑ. A heavier mass is only rough, and the interpolation's noise can make it far too light.", "Coordinates of k are in the reciprocal axes of the conventional cell.", "The remaining notes are on the crystal's structure and ground state.", "The gap of a halide in r²SCAN is typically 25 to 35% too narrow, by our tests."], "values": {"electron_mass_mₑ": 0.53, "electron_masses_by_direction_mₑ": {"in the ab plane": 0.46, "along c": 0.77}, "electron_density_of_states_mass_mₑ": 0.52, "effective_density_of_conduction_states_at_300_K_per_cm3": 9.4e+18, "conduction_bottom_at": "Γ", "distance_to_the_next_conduction_band_eV": 0.61, "hole_mass_mₑ": 2.1, "hole_masses_by_direction_mₑ": {"in the ab plane": 1.4, "along c": "over 50"}, "hole_density_of_states_mass_mₑ": 8.3, "effective_density_of_valence_states_at_300_K_per_cm3": 6e+20, "valence_top_at": "zone-boundary point k = (0.5, 0.5, 0.5)", "distance_to_the_next_valence_band_eV": 0.0}, "structure": {"cell": {"a": 4.48, "c": 32.597}, "sites": [["Cs", "4e", 0, 0, 0.2967], ["Cs", "4e", 0, 0, 0.4317], ["Cd", "2a", 0, 0, 0], ["Cd", "4e", 0, 0, 0.1375], ["F", "4c", 0, 0.5, 0], ["F", "4e", 0, 0, 0.0686], ["F", "4e", 0, 0, 0.2052], ["F", "8g", 0, 0.5, 0.137]], "relaxed_in": "r²SCAN", "starting_structure": "a calculated one from the Alexandria database"}, "ground_state": {"method": "r²SCAN", "program": "dft", "energy_above_hull_meV_per_atom": 0, "magnetic_order": "none"}, "notes_on_the_results": {"notes": ["Holes, whose edge lies at the zone-boundary point k = (0.5, 0.5, 0.5): 1.42 mₑ in the ab plane and 4200 along c, with a harmonic mean of 2.13. Their density-of-states mass, with all bands and valleys, is 8.33 mₑ. Two bands meet at the edge, to within 5 meV."]}, "run_times": {"this_property": ["r²SCAN single point with band energies, 2 runs (17 atoms, 25 k-points): 11 s (bands at 1 k-point) and 14 s (bands at 30 k-points) on 4 vCPUs (Intel Xeon).", "r²SCAN single point with band energies, 4 runs (17 atoms, 25 k-points): from 12 s (bands at 140 k-points) to 36 s (bands at 320 k-points) on 16 vCPUs, summing to 76 s.", "BoltzTraP2, band interpolation and Boltzmann transport (17 atoms, 6 bands, 250 irreducible k-points): 3 s on 4 vCPUs (Intel Xeon).", "Together these used 22 vCPU-minutes."]}}